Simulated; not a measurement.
{"formula": "K2Tl2MnO6", "space_group": "C2/m", "property": "relaxed structure and formation energy", "method": {"name": "r²SCAN", "program": "our DFT code", "known_error": "On oxides and halides in our tests, it missed measured formation enthalpies by 0.07 eV per atom and volumes by 1% on average. Its competing phases and elements may have used any of our builds. Put on one zero, their energies agreed within 0.13 meV per atom in nine of ten, but about one magnetic run in fifty ended in another state."}, "notes": ["A learned potential took the relaxation's first steps, and DFT finished it. No distortion of lower symmetry was looked for, except any that an order of spins or orbitals brings, so the crystal may be unstable against one.", "The values with spin–orbit coupling rest on a further run, with no atom moved and the spins started along c. All the others leave it out. In our tests on six compounds, our DFT code and VASP differed by 0.01 eV per atom on average in the coupling's effect on the formation energy.", "The hull is built from a list of measured and predicted phases of these elements, in the same method. Most of those were relaxed by a learned potential and then loosely by DFT, which in a few left the potential's cell as it was.", "In our tests the cohesive energies of 22 transition metals missed by 0.4 eV per atom on average, and a compound carries its elements' errors in proportion.", "Without spin–orbit coupling, which lowers free atoms of Tl, Pb, Bi and Po, the cohesive energy is too high.", "A label such as O1 counts that element's sites, in the structure's order.", "Our list of phases has no other structure of this formula, so none was compared.", "Its gap is called direct or indirect in the zone of the magnetic cell, which is twice as large as the crystal's primitive cell and folds its bands.", "r²SCAN can choose the wrong magnetic order, or give one to a crystal that really has none."], "caution": "Some of these results are doubtful; see the notes after them.", "values": {"formation_energy_eV_per_atom": -1.388, "energy_above_hull_meV_per_atom": 54, "cohesive_energy_eV_per_atom": 3.76, "band_gap_eV": 1.61, "gap_is_direct": true, "least_direct_gap_eV": 1.61, "density_g_per_cm3": 6.26, "volume_Å3_per_atom": 15.39, "magnetic_order": "antiferromagnetic", "kind_of_order_is_decided_in_this_method": true, "net_moment_μB_per_formula_unit": 0.0, "formation_energy_with_spin_orbit_eV_per_atom": -1.372, "band_gap_with_spin_orbit_eV": 1.6, "dimensions_of_bonding": 3, "is_polar": false, "nearest_neighbours_Å": {"Mn–O": 1.93, "Tl–O": 2.28, "K–O": 2.68}, "neighbours": {"K": "6 O (4 at 2.68 and 2 at 2.89 Å)", "Tl": "6 O (4 at 2.28 and 2 at 2.32 Å) [TlO₆ octahedron, angles 72 to 101°]", "Mn": "6 O (2 at 1.93 and 4 at 1.94 Å) [MnO₆ octahedron]", "O1": "1 Mn at 1.93 Å, 2 Tl at 2.28 Å and 2 K at 2.68 Å", "O2": "1 Mn at 1.94 Å, 2 Tl at 2.28 and 2.32 Å and 2 K at 2.68 and 2.89 Å"}, "shortest_distances_of_other_pairs_Å": {"Tl–Tl": 3.18, "Tl–Mn": 3.23, "K–K": 3.23, "K–Tl": 3.61, "K–Mn": 3.63}, "lowest_mixture_of_other_formulas": [{"formula": "K3MnO4", "space_group": "Pnma", "share_of_atoms": 0.416, "formation_energy_eV_per_atom": -1.902, "structure_is_by_analogy": true}, {"formula": "Tl2O3", "space_group": "Ia-3", "share_of_atoms": 0.368, "formation_energy_eV_per_atom": -0.783, "structure_is_from": "the Materials Project"}, {"formula": "K2Mn3O7", "space_group": "P-1", "share_of_atoms": 0.156, "formation_energy_eV_per_atom": -2.053, "structure_is_by_analogy": true}, {"formula": "Tl4O3", "space_group": "P2_1/m", "share_of_atoms": 0.061, "formation_energy_eV_per_atom": -0.727, "structure_is_from": "the Materials Project"}], "energy_above_that_mixture_meV_per_atom": 54}, "structure": {"cell": {"a": 5.68, "b": 9.631, "c": 6.481, "beta": 107.31}, "sites": [["K", "4g", 0, 0.1702, 0], ["Tl", "4h", 0, 0.335, 0.5], ["Mn", "2c", 0, 0, 0.5], ["O", "4i", 0.2231, 0, 0.326], ["O", "8j", 0.2009, 0.1444, 0.6759]], "relaxed_in": "r²SCAN", "before_relaxation": {"source": "a calculated one from the Alexandria database", "space_group": "C2/m", "cell": {"a": 5.77, "b": 9.794, "c": 6.584, "beta": 107.18}, "sites": [["K", "4g", 0, 0.169, 0], ["Tl", "4h", 0, 0.3347, 0.5], ["Mn", "2c", 0, 0, 0.5], ["O", "4i", 0.2261, 0, 0.3255], ["O", "8j", 0.2023, 0.1461, 0.6774]]}}, "notes_on_the_results": {"notes": ["Through its 6 O, Tl shares edges with 3 Tl and 3 Mn. Through its 6 O, Mn shares edges with 6 Tl. That count leaves out K.", "The formation energy is relative to bcc K, hcp Tl, antiferromagnetic δ-Mn (lower in r²SCAN than its usual form) and O₂ molecules.", "A non-collinear magnetic order, of which none was calculated, is likely to be lower.", "Without a U, the gap in r²SCAN of a compound with moments on an open d shell can be several times too narrow."]}, "run_times": {"relaxation_and_ground_state": ["The learned potential PET-OMat, first guess at the structure, which DFT may not use (11 atoms): 11 s on 4 vCPUs (AMD EPYC).", "Our DFT code, r²SCAN single point, 11 runs: from 6 s (11 atoms, 36 k-points, light settings) to 21 s (22 atoms, 18 k-points, spin-polarised, light settings) on 4 vCPUs (Intel Xeon), summing to 2.6 min.", "Our DFT code, r²SCAN single point, 2 runs (spin-polarised): 15 s (11 atoms, 245 k-points) and 18 s (22 atoms, 120 k-points) on 16 vCPUs (Intel Xeon).", "Our DFT code, r²SCAN relaxation, 2 runs (spin-polarised): 8 s (22 atoms, 32 k-points, 4 steps) and 9 s (11 atoms, 63 k-points, 5 steps) on 16 vCPUs.", "Our DFT code, r²SCAN single point with band energies, 3 runs (22 atoms, spin-polarised): from 14 s (20 k-points, bands at 13 k-points) to 37 s (120 k-points, bands at 94 k-points) on 16 vCPUs, summing to 82 s.", "Our DFT code, r²SCAN+SOC single point with band energies (22 atoms, 20 k-points, bands at 13 k-points): 44 s on 16 vCPUs (Intel Xeon).", "Together these used 58 vCPU-minutes."]}}